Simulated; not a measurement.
{"formula": "KMnH2BP2O9", "space_group": "P2_1/c", "property": "a calculation that gave no result", "of": {"calculation": "Bader's analysis"}, "method": {"name": "Bader's analysis, for the crystal as relaxed in r²SCAN+U (U = 1.7 eV on Mn)", "program": "dft"}, "notes": ["The remaining notes are on the crystal's structure and ground state.", "In our tests on oxides of divalent Mn or Ni, the gap in r²SCAN with a U was mostly too narrow, by up to 1.8 eV.", "r²SCAN+U can choose the wrong magnetic order, or give one to a crystal that really has none."], "structure": {"cell": {"a": 6.66, "b": 12.081, "c": 9.802, "beta": 109.12}, "sites": [["K", "4e", 0.1561, 0.1693, 0.1227], ["Mn", "4e", 0.3928, 0.0848, 0.5919], ["H", "4e", 0.227, 0.675, 0.7165], ["H", "4e", 0.3656, 0.6238, 0.2045], ["B", "4e", 0.2724, 0.5341, 0.3464], ["P", "4e", 0.0663, 0.5723, 0.8326], ["P", "4e", 0.5015, 0.6651, 0.566], ["O", "4e", 0.0435, 0.5287, 0.2635], ["O", "4e", 0.0701, 0.1145, 0.5829], ["O", "4e", 0.0835, 0.6687, 0.7281], ["O", "4e", 0.2908, 0.5344, 0.9181], ["O", "4e", 0.2891, 0.6245, 0.4511], ["O", "4e", 0.3326, 0.0714, 0.9224], ["O", "4e", 0.402, 0.5536, 0.2536], ["O", "4e", 0.4136, 0.2323, 0.4819], ["O", "4e", 0.4615, 0.6813, 0.7093]], "relaxed_in": "r²SCAN+U (U = 1.7 eV on Mn)", "starting_structure": "a calculated one from the Materials Project"}, "ground_state": {"method": "r²SCAN+U", "program": "dft", "energy_above_hull_meV_per_atom": 0, "magnetic_order": "antiferromagnetic"}, "notes_on_the_results": {"notes": ["The DFT code has no result, since this run didn't finish."]}, "run_times": {"this_calculation": ["r²SCAN+U single point with Bader charges, stopped by an error, 2 runs (128 atoms, 24 k-points, spin-polarised): 9.7 to 11 min each on 16 vCPUs (AMD EPYC).", "r²SCAN+U single point with Bader charges, stopped by an error (128 atoms, 24 k-points, spin-polarised): 9.5 min on 32 vCPUs (AMD EPYC).", "Together these used 11 vCPU-hours."]}}